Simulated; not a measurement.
{"material": "amorphous SiO₂/largely crystalline HfO₂ with an oxide layer of 50% Ba and 50% Pa", "family": "dipole layers between amorphous silica and largely crystalline hafnia", "design": {"dopant": "Ba", "codopant": "Pa", "share": 50}, "added_cations_1e14_per_cm2": {"Ba": 3.63, "Pa": 3.63}, "method": "Learned potentials made this structure. NEP89 quenched the two films, and PET-MAD relaxed them, and then, with every mass set to 25 u, melted the middle of the stack at 5000 K, held it at 3200 K for 4.5 ps, cooled it to 1400 K in 9 ps and then to 100 K, and relaxed it. r²SCAN at 500 eV (PAW, Γ point, dipole correction) then relaxed it for up to 12 steps, towards 0.12 eV/Å. Atoms tagged 0 stayed where the potentials put them, and those tagged 2 moved as one body. The undoped stacks' and crystalline oxides' values were calculated beforehand in the DFT code, with the same PAW files. A threshold shift is the vacuum step of a blank, which is the same stack with a layer of HfO₂, less this stack's.", "check_against_measurements": "This method missed its check: for six elements, differences between mean shifts were 0.32 V off, where 0.25 was allowed and predicting no change gives 0.44. That supports a large change's direction, and not its size. The other quantities are unchecked. No measured shift was compared for Ba. No measured shift was compared for Pa.", "limits": "There is no silicon channel, gate metal or fixed charge, and the layer was put at the interface by hand. The potentials have no explicit long-range electrostatics. PET-MAD's energies favour large dipoles more than r²SCAN's do, so it probably exaggerates differences between layers. The slab's free faces can set its gap. The melt's height is fixed by an assumed volume for each oxide, which the added thickness mostly repeats.", "note": "This is one small glass. Its step scatters from glass to glass by 0.6 to 1.2 V, depending on the layer, so only the mean of many is a prediction. A state's shares are as the DFT code divides it among the atoms, and another division would give other shares.", "zero_of_the_shifts": "The blank only adds HfO₂ to HfO₂, which should shift nothing, yet its vacuum step lies 0.26 ± 0.05 V from that of the stack with no layer, for an unknown cause. So the zero of these shifts is unsure by about that much, and those from the blank were mostly more negative than the measured ones.", "threshold_shift_of_all_cells_V": {"mean": -0.665, "standard_error": 0.073, "cells": 128, "mean_from_the_stack_with_no_layer": -0.401}, "r2SCAN": {"vacuum_step_hafnia_less_silica_eV": -0.803, "slab_gap_eV": 3.172, "highest_filled_state_shares": {"O": 0.84, "Si": 0.0, "Hf": 0.0, "Ba": 0.03, "Pa": 0.12}, "lowest_empty_state_shares": {"O": 0.16, "Si": 0.0, "Hf": 0.01, "Ba": 0.0, "Pa": 0.82}, "threshold_shift_V": -0.841, "largest_force_left_eV_per_angstrom": 0.076, "dopants": {"Ba": {"effective_coordination_number": 6.25, "oxygen_bond_angstrom": 2.735, "share_of_its_oxygens_on_Si": 0.21, "share_of_its_oxygens_on_Hf": 0.42}, "Pa": {"effective_coordination_number": 5.45, "oxygen_bond_angstrom": 2.166, "share_of_its_oxygens_on_Si": 0.05, "share_of_its_oxygens_on_Hf": 0.58}}, "Si_O_Si_bridges": 48, "oxygens_on_one_Si": 1, "O_O_bonds": 0}, "structure_from_the_learned_potentials": {"cell_angstrom": [10.5, 10.5, 30.0], "elements": "O Si Si O O Si Si O O Si O O Si O O O O O Si O O O O O O O O O Si O O Si O O O Si Si O O O Si O O O Si O O Si O O Si Si Si O Si O O O O Si O O Si Si Si O Si Si O O O O O O Hf O Hf Hf O O O O Hf Hf O Hf O O O O O O Hf Hf O O Hf Hf O O Hf O O Hf Hf O O O O Hf Hf O O Hf O O Hf O O O O O Hf O O Hf O Hf O Hf O O O O Hf O O O Hf O O O O Hf O O Ba Pa O O Ba O O Ba Pa O Pa O Pa O O O O O Ba O", "tags": "0111010000010110100011110101010100000000111101111010001110010101110110011122112221212211122212112211221222211112112111221212121112222212112211211111111111111111111111", "positions_angstrom": [[0.079, 10.281, 7.816], [7.455, 2.824, 11.725], [6.963, 5.575, 10.903], [1.186, 3.554, 9.935], [1.404, 2.57, 7.612], [6.474, 3.22, 9.184], [5.028, 10.358, 7.18], [2.867, 2.865, 5.502], [10.083, 4.404, 7.836], [9.795, 4.608, 6.224], [2.537, 8.238, 8.584], [7.607, 2.561, 10.138], [1.362, 2.436, 5.991], [9.129, 8.519, 11.838], [4.613, 0.307, 11.171], [9.0, 10.304, 5.657], [7.856, 6.832, 10.435], [5.268, 10.115, 8.76], [1.043, 3.939, 8.412], [8.203, 4.44, 5.873], [8.65, 9.144, 9.291], [5.678, 6.162, 11.666], [0.637, 2.481, 12.096], [0.628, 9.095, 10.188], [4.459, 1.349, 6.877], [0.091, 0.041, 12.425], [0.972, 0.906, 5.6], [4.503, 8.179, 10.382], [0.024, 10.211, 6.179], [1.993, 4.783, 12.074], [4.045, 9.175, 6.647], [4.677, 1.937, 11.135], [6.815, 3.069, 7.656], [0.403, 8.743, 5.657], [2.076, 5.134, 8.017], [9.358, 0.05, 8.868], [3.682, 5.298, 8.239], [0.218, 3.483, 5.464], [10.279, 6.094, 5.774], [7.656, 1.917, 5.538], [4.29, 6.691, 10.999], [1.204, 8.16, 12.582], [7.672, 4.468, 11.936], [3.224, 2.533, 11.471], [0.621, 7.326, 6.398], [3.896, 5.607, 9.835], [5.916, 2.414, 12.156], [5.262, 9.592, 10.289], [6.723, 9.277, 10.941], [2.228, 7.192, 6.187], [0.178, 9.056, 11.771], [4.264, 2.882, 6.348], [7.805, 0.562, 6.402], [8.265, 0.832, 7.947], [10.03, 1.378, 11.711], [5.107, 2.484, 9.666], [6.507, 4.797, 9.563], [6.435, 10.212, 6.398], [4.238, 3.925, 7.606], [1.643, 6.473, 12.218], [4.31, 6.599, 7.486], [1.185, 6.65, 10.516], [3.308, 7.849, 7.196], [1.815, 3.367, 11.409], [1.129, 7.786, 9.316], [9.77, 0.986, 10.148], [7.058, 3.302, 6.085], [8.07, 8.434, 10.617], [3.268, 6.876, 12.224], [5.545, 3.432, 5.469], [0.199, 7.421, 7.982], [8.64, 1.961, 12.409], [1.751, 3.794, 20.665], [0.301, 4.194, 15.868], [4.209, 3.807, 23.01], [0.327, 3.81, 24.485], [8.472, 0.485, 19.005], [8.429, 3.827, 19.282], [5.624, 5.562, 22.528], [3.094, 5.557, 22.722], [2.768, 0.306, 24.533], [9.714, 0.356, 20.813], [6.872, 2.056, 24.111], [5.887, 5.569, 20.456], [8.346, 5.557, 22.723], [6.873, 9.056, 24.111], [4.485, 3.762, 20.823], [1.67, 9.139, 18.564], [9.654, 9.064, 18.933], [8.018, 7.306, 24.534], [5.578, 3.81, 24.483], [5.621, 2.06, 22.525], [8.461, 7.218, 19.187], [1.624, 9.055, 24.112], [9.714, 3.779, 20.872], [9.75, 2.126, 18.833], [1.623, 5.556, 24.113], [4.21, 7.307, 23.012], [1.748, 0.315, 20.493], [5.712, 9.811, 15.46], [1.623, 2.056, 24.111], [0.327, 0.31, 24.484], [8.257, 0.046, 17.039], [9.46, 3.807, 23.011], [9.459, 7.309, 23.011], [0.326, 7.312, 24.487], [0.372, 2.061, 22.527], [7.244, 2.182, 18.813], [1.929, 2.166, 18.728], [0.572, 9.135, 20.427], [0.646, 5.542, 20.418], [3.096, 9.056, 22.723], [3.628, 4.104, 17.054], [3.231, 3.76, 19.106], [8.018, 0.306, 24.533], [6.846, 6.941, 15.467], [3.156, 0.41, 18.872], [7.036, 7.272, 20.664], [2.768, 7.304, 24.535], [3.095, 2.059, 22.722], [1.725, 7.37, 20.467], [8.345, 9.058, 22.723], [0.335, 8.407, 17.111], [2.769, 3.806, 24.536], [0.582, 9.541, 15.659], [9.459, 0.308, 23.01], [3.098, 0.387, 16.928], [0.64, 2.073, 20.385], [4.598, 5.486, 18.914], [4.208, 0.308, 23.01], [5.576, 0.311, 24.483], [0.374, 5.562, 22.528], [8.345, 2.058, 22.721], [5.576, 7.31, 24.486], [5.768, 9.019, 20.39], [0.373, 9.06, 22.527], [8.973, 7.524, 16.991], [6.948, 8.643, 18.59], [6.874, 5.556, 24.112], [5.624, 9.06, 22.528], [6.597, 4.035, 15.979], [9.725, 7.314, 20.857], [8.019, 3.806, 24.535], [5.83, 2.008, 20.388], [9.717, 5.524, 18.974], [2.623, 2.927, 14.792], [3.12, 8.511, 14.842], [7.146, 8.836, 16.377], [2.001, 5.444, 18.831], [4.517, 2.028, 18.836], [8.967, 5.516, 14.702], [1.002, 6.107, 13.756], [7.0, 0.2, 20.367], [0.837, 1.554, 16.18], [3.161, 7.29, 18.747], [4.308, 9.159, 18.981], [5.497, 5.53, 16.583], [4.492, 7.281, 20.827], [2.168, 4.836, 15.329], [4.03, 5.75, 14.935], [4.572, 7.386, 17.047], [7.21, 5.508, 18.704], [1.792, 7.102, 16.729], [7.025, 3.836, 20.707], [4.87, 1.877, 15.918], [4.528, 0.343, 20.87]]}, "structure_after_r2SCAN": {"cell_angstrom": [10.5, 10.5, 30.0], "elements": "O Si Si O O Si Si O O Si O O Si O O O O O Si O O O O O O O O O Si O O Si O O O Si Si O O O Si O O O Si O O Si O O Si Si Si O Si O O O O Si O O Si Si Si O Si Si O O O O O O Hf O Hf Hf O O O O Hf Hf O Hf O O O O O O Hf Hf O O Hf Hf O O Hf O O Hf Hf O O O O Hf Hf O O Hf O O Hf O O O O O Hf O O Hf O Hf O Hf O O O O Hf O O O Hf O O O O Hf O O Ba Pa O O Ba O O Ba Pa O Pa O Pa O O O O O Ba O", "tags": "0111010000010110100011110101010100000000111101111010001110010101110110011122112221212211122212112211221222211112112111221212121112222212112211211111111111111111111111", "positions_angstrom": [[0.079, 10.281, 7.816], [7.402, 2.791, 11.716], [6.959, 5.568, 10.898], [1.175, 3.57, 9.934], [1.404, 2.57, 7.612], [6.457, 3.222, 9.177], [5.028, 10.358, 7.18], [2.867, 2.865, 5.502], [10.083, 4.404, 7.836], [9.795, 4.608, 6.224], [2.537, 8.238, 8.584], [7.567, 2.532, 10.133], [1.362, 2.436, 5.991], [9.136, 8.586, 11.843], [4.598, 0.265, 11.151], [9.0, 10.304, 5.657], [7.88, 6.828, 10.486], [5.268, 10.115, 8.76], [1.043, 3.939, 8.412], [8.203, 4.44, 5.873], [8.647, 9.141, 9.288], [5.666, 6.141, 11.655], [0.547, 2.561, 12.073], [0.615, 9.112, 10.16], [4.459, 1.349, 6.877], [0.122, 0.092, 12.392], [0.972, 0.906, 5.6], [4.554, 8.139, 10.321], [0.024, 10.211, 6.179], [2.114, 4.755, 12.046], [4.045, 9.175, 6.647], [4.639, 1.894, 11.082], [6.815, 3.069, 7.656], [0.403, 8.743, 5.657], [2.076, 5.134, 8.017], [9.358, 0.05, 8.868], [3.682, 5.298, 8.239], [0.218, 3.483, 5.464], [10.279, 6.094, 5.774], [7.656, 1.917, 5.538], [4.299, 6.669, 10.96], [1.253, 8.188, 12.482], [7.64, 4.429, 11.905], [3.16, 2.424, 11.374], [0.621, 7.326, 6.398], [3.907, 5.569, 9.822], [5.858, 2.378, 12.133], [5.278, 9.567, 10.275], [6.731, 9.277, 10.946], [2.228, 7.192, 6.187], [0.194, 9.096, 11.758], [4.264, 2.882, 6.348], [7.805, 0.562, 6.402], [8.265, 0.832, 7.947], [9.998, 1.405, 11.686], [5.087, 2.479, 9.637], [6.521, 4.802, 9.543], [6.435, 10.212, 6.398], [4.238, 3.925, 7.606], [1.589, 6.49, 12.083], [4.31, 6.599, 7.486], [1.127, 6.621, 10.438], [3.308, 7.849, 7.196], [1.813, 3.343, 11.401], [1.116, 7.807, 9.294], [9.758, 1.005, 10.128], [7.058, 3.302, 6.085], [8.079, 8.44, 10.627], [3.217, 6.903, 12.103], [5.545, 3.432, 5.469], [0.199, 7.421, 7.982], [8.584, 1.918, 12.395], [1.818, 3.577, 19.989], [0.408, 3.966, 15.422], [4.282, 3.615, 22.313], [0.4, 3.618, 23.787], [8.51, 0.233, 18.328], [8.511, 3.612, 18.579], [5.697, 5.37, 21.83], [3.168, 5.365, 22.025], [2.842, 0.114, 23.836], [9.784, 0.138, 20.117], [6.945, 1.864, 23.413], [5.969, 5.374, 19.758], [8.419, 5.365, 22.025], [6.946, 8.863, 23.413], [4.561, 3.586, 20.134], [1.816, 8.897, 17.915], [9.8, 8.872, 18.217], [8.091, 7.113, 23.837], [5.651, 3.618, 23.785], [5.694, 1.868, 21.828], [8.549, 7.03, 18.504], [1.697, 8.862, 23.415], [9.785, 3.574, 20.163], [9.817, 1.887, 18.132], [1.696, 5.364, 23.416], [4.283, 7.115, 22.314], [1.827, 0.118, 19.806], [5.809, 9.703, 14.766], [1.696, 1.864, 23.413], [0.4, 0.118, 23.786], [8.322, -0.117, 16.321], [9.533, 3.615, 22.313], [9.532, 7.116, 22.313], [0.4, 7.119, 23.789], [0.446, 1.869, 21.83], [7.319, 1.967, 18.141], [2.013, 1.967, 18.048], [0.667, 8.937, 19.747], [0.727, 5.336, 19.728], [3.169, 8.864, 22.025], [3.721, 3.925, 16.393], [3.294, 3.567, 18.447], [8.092, 0.114, 23.836], [6.882, 6.786, 14.831], [3.253, 0.22, 18.211], [7.095, 7.085, 19.941], [2.841, 7.112, 23.838], [3.168, 1.866, 22.024], [1.789, 7.166, 19.818], [8.418, 8.865, 22.025], [0.43, 8.143, 16.479], [2.842, 3.614, 23.839], [0.679, 9.334, 15.108], [9.532, 0.116, 22.312], [3.196, 0.161, 16.262], [0.702, 1.864, 19.685], [4.673, 5.307, 18.226], [4.281, 0.116, 22.312], [5.65, 0.119, 23.786], [0.447, 5.369, 21.831], [8.418, 1.866, 22.023], [5.65, 7.118, 23.789], [5.874, 8.87, 19.718], [0.446, 8.868, 21.829], [9.026, 7.328, 16.332], [7.166, 8.64, 17.982], [6.947, 5.364, 23.415], [5.697, 8.868, 21.83], [6.682, 3.883, 15.258], [9.785, 7.131, 20.158], [8.092, 3.614, 23.838], [5.909, 1.83, 19.702], [9.803, 5.331, 18.277], [2.617, 2.717, 14.219], [3.316, 8.562, 14.456], [7.185, 8.679, 15.734], [2.105, 5.256, 18.204], [4.597, 1.841, 18.148], [8.962, 5.228, 14.385], [0.76, 6.053, 13.448], [7.075, 0.052, 19.761], [0.808, 1.353, 15.592], [3.268, 7.122, 18.136], [4.432, 8.998, 18.319], [5.541, 5.353, 15.941], [4.56, 7.1, 20.118], [2.201, 4.636, 14.769], [4.044, 5.591, 14.404], [4.816, 7.275, 16.477], [7.296, 5.328, 17.983], [1.984, 6.91, 16.173], [7.107, 3.658, 19.999], [4.927, 1.744, 15.223], [4.595, 0.174, 20.181]]}, "run_times": ["melt and quench of 2 cells with the learned potential PET-MAD, 64 runs (166 atoms): 2,533 to 7,048 s each on 4 vCPUs (AMD EPYC, Intel Xeon).", "r²SCAN relaxation, 128 runs (166 atoms): 292 to 1,799 s each on 16 vCPUs (AMD EPYC, Intel Xeon).", "HSE06 single point, 4 runs (166 atoms): 450 to 884 s each on 16 vCPUs (AMD EPYC, Intel Xeon)."]}